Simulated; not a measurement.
{"formula": "C14H8N2O6U", "space_group": "P-1", "property": "Bader charges", "method": {"name": "r²SCAN+rVV10, with Bader's analysis of the density", "program": "our DFT code", "known_error": "In our tests on over 100 crystals, our DFT code's and VASP's mean charges of an element differed by 0.01 e in the median, and by about 0.3 e at most, in perchlorates, where our DFT code's match a calculation with all the electrons."}, "notes": ["Sites are numbered by element in the order of the structure's list, and are given only where an element's atoms differ by 0.05 e or more.", "A Bader charge is not an oxidation state: in a salt it's usually smaller, and in an alloy it also counts how the atoms share the space.", "Our own script averages the atoms' charges, and gives any maximum of the density on a bond between two like atoms of a non-metal or metalloid to those atoms.", "The values leave out spin–orbit coupling.", "The remaining notes are on the crystal's structure and ground state.", "The gap in r²SCAN+rVV10 is typically 20 to 30% too narrow, by our tests.", "With spin–orbit coupling a gap in r²SCAN+rVV10 is usually too narrow, so it needn't be nearer the real one than the gap without."], "structure": {"cell": {"a": 5.005, "b": 5.54, "c": 12.933, "alpha": 96.21, "beta": 92.63, "gamma": 109.87}, "sites": [["N", "2i", 0.4147, 0.061, 0.4974], ["H", "2i", 0.1331, 0.3634, 0.5091], ["H", "2i", 0.1017, 0.658, 0.667], ["H", "2i", 0.3228, 0.9122, 0.3089], ["H", "2i", 0.3534, 0.623, 0.153], ["U", "1a", 0, 0, 0], ["C", "2i", 0.2265, 0.5328, 0.671], ["C", "2i", 0.2431, 0.3708, 0.5842], ["C", "2i", 0.3618, 0.7075, 0.8594], ["C", "2i", 0.3751, 0.5363, 0.7655], ["C", "2i", 0.408, 0.2128, 0.5911], ["C", "2i", 0.4469, 0.7867, 0.3135], ["C", "2i", 0.4635, 0.6247, 0.2271], ["O", "2i", 0.0208, 0.764, 0.0796], ["O", "2i", 0.1716, 0.8099, 0.8603], ["O", "2i", 0.4555, 0.2528, 0.0632]], "relaxed_in": "r²SCAN+rVV10", "starting_structure": "a measured one from the Crystallography Open Database"}, "values": {"mean_charges_e": {"N": -0.51, "H": 0.09, "U": 3.1, "C": 0.28, "O": -1.13}, "charges_of_unlike_sites_e": {"C1": -0.01, "C2": -0.01, "C3": 1.68, "C4": -0.01, "C5": 0.37, "C6": -0.02, "C7": 0.0, "O1": -0.91, "O2": -1.24, "O3": -1.25}, "mean_basin_volumes_Å3": {"N": 14.0, "H": 6.3, "U": 15.3, "C": 9.7, "O": 16.1}}, "ground_state": {"method": "r²SCAN+rVV10", "program": "our DFT code", "energy_above_hull_meV_per_atom": 260, "magnetic_order": "none"}, "notes_on_the_results": {"notes": ["The basins leave out 3% of the cell, where the density is under 0.001 electrons per bohr³.", "The remaining notes are on the crystal's structure and ground state.", "Its volume ends 6% smaller than in the measured structure from which it began. The calculation leaves out thermal and zero-point expansion."]}, "run_times": {"this_property": ["Our DFT code, r²SCAN+rVV10 single point with Bader charges (31 atoms, 140 k-points): 29 s on 16 vCPUs (AMD EPYC)."]}}